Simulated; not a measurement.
{"formula": "Ba3MgNb2O9", "space_group": "P-3m1", "property": "relaxed structure and ground state", "method": {"name": "r²SCAN", "program": "dft", "in_general": "The crystal is relaxed with density functional theory in a plane-wave PAW code, using r²SCAN, a meta-GGA functional, with spin. DFT starts from a learned potential's guess (PET-MAD or PET-OMat) where that lies near the starting structure, and from the starting structure too where the guess goes far. A few collinear magnetic orders are tried wherever a moment survives, and the relaxation keeps the starting symmetry unless such an order lowers it. All this is at 0 K, for perfectly ordered crystals, without zero-point energy, spin–orbit coupling, a Hubbard U or long-range dispersion forces."}, "structure": {"cell": {"a": 5.785, "c": 7.1}, "sites": [["Ba", "1a", 0, 0, 0], ["Ba", "2d", "1/3", "2/3", 0.3331], ["Mg", "1b", 0, 0, 0.5], ["Nb", "2d", "1/3", "2/3", 0.8212], ["O", "3e", 0.5, 0, 0], ["O", "6i", 0.1718, 0.8282, 0.6745]], "relaxed_in": "r²SCAN", "starting_structure": "a measured one from the Crystallography Open Database", "before_relaxation": {"space_group": "P-3m1", "cell": {"a": 5.775, "c": 7.088}, "sites": [["Ba", "1a", 0, 0, 0], ["Ba", "2d", "1/3", "2/3", 0.3319], ["Mg", "1b", 0, 0, 0.5], ["Nb", "2d", "1/3", "2/3", 0.8208], ["O", "3e", 0.5, 0, 0], ["O", "6i", 0.1706, 0.8294, 0.6743]]}}, "values": {"volume_Å3_per_atom": 13.72, "density_g_per_cm3": 6.18, "formation_energy_eV_per_atom": -3.215, "cohesive_energy_eV_per_atom": 6.3, "band_gap_eV": 3.3, "least_direct_gap_eV": 3.5, "magnetic_order": "none"}, "measured": ["Measured at an unlisted temperature: a = 5.775 Å and c = 7.088 Å (Lufaso, Chemistry of Materials, 2004; COD 4000398). The relaxed volume is 0.5% larger. In the measured cell, the relaxed fractional coordinates put every atom within 0.02 Å of its measured place."], "notes_on_the_results": {"notes": ["Relaxed Ba₃MgNb₂O₉: space group P-3m1, 15 atoms in the primitive cell, 13.72 Å³ per atom, 6.18 g/cm³", "Neighbours: Ba1 has 12 O (6 at 2.88 and 6 at 2.89 Å) [BaO₁₂ cuboctahedron]. Ba2 has 12 O (6 at 2.89, 3 at 2.90 and 3 at 2.92 Å) [BaO₁₂ cuboctahedron]. Mg has 6 O at 2.12 Å [MgO₆ octahedron]. Nb has 6 O (3 at 1.92 and 3 at 2.10 Å) [NbO₆ octahedron, angles 87 to 93°]. O1 has 2 Nb at 2.10 Å (180° apart) and 4 Ba (2 at 2.89 and 2 at 2.90 Å). O2 has 1 Nb at 1.92 Å, 1 Mg at 2.12 Å and 4 Ba (1 at 2.88, 2 at 2.89 and 1 at 2.92 Å). The shortest Ba–Nb distance is 3.47 Å and Ba–Mg 3.54 Å.", "Formation energy: −3.215 eV per atom, from bcc Ba (space group Im-3m), hcp Mg (space group P6_3/mmc), bcc Nb (space group Im-3m) and O₂ molecules.", "Magnetism: no moments survive from a start with parallel spins.", "Band gap (r²SCAN): 3.30 eV, indirect, from A to Γ. The least direct gap is 3.50 eV, at a point near k = (0, 0, 0.1). Here k is in the reciprocal axes of the conventional cell."]}, "run_times": {"this_calculation": ["r²SCAN single point, 2 runs (15 atoms): 11 s (243 k-points) and 12 s (4×4×4 k-mesh, spin-polarised) on 4 vCPUs (Intel Xeon).", "r²SCAN relaxation (15 atoms, 4×4×4 k-mesh, 5 steps): 13 s on 4 vCPUs (Intel Xeon).", "r²SCAN single point with band energies, 3 runs (15 atoms, 4×4×4 k-mesh): from 8 s (bands at 7 k-points) to 12 s (bands at 39 k-points) on 4 vCPUs (Intel Xeon), summing to 29 s.", "Together these used 4.3 vCPU-minutes."]}}